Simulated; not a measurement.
{"formula": "Mg3WN4", "space_group": "Pmn2_1", "property": "point defect", "of": {"defect": "Pr on Mg's site", "site": ["Mg", "2a", 0, 0.1622, 0]}, "method": {"name": "HSE06 supercell at one k-point, with the atoms held where r²SCAN left them after a search in PBEsol, and corrected for its size, with the 4f electrons of Pr held in the core, as many as Pr³⁺ has", "program": "VASP 6.6.1, with our DFT code for the band gap and the permittivities, and pydefect 0.10.1 for the correction", "known_error": "This sort of defect wasn't checked systematically, but donors' levels deeper than 0.1 eV were 0.3 eV from measured ones on average, and anion vacancies' 0.5 eV; any level at which the 4f shell of Pr gains or loses an electron is missing, and so is any charge that needs one."}, "notes": ["The 4f electrons of Pr are held in the core, so any band edge, level or trapping that they would bring is left out.", "Only the nearest neighbours are listed, so longer bonds may be left out.", "The remaining notes are on the crystal's structure and ground state.", "The gap in r²SCAN is typically 20 to 30% too narrow, by our tests."], "caution": "Some of these results are doubtful; see the notes after them.", "values": {"host_band_gap_eV": 4.83, "stable_charges": [1, 0, -1], "transition_levels": [{"charges": "+1/0", "above_valence_band_eV": 3.74, "below_conduction_band_eV": 1.08}, {"charges": "0/-1", "above_valence_band_eV": 4.27, "below_conduction_band_eV": 0.56}]}, "structure": {"cell": {"a": 6.734, "b": 5.821, "c": 5.243}, "sites": [["Mg", "2a", 0, 0.1622, 0], ["Mg", "4b", 0.2477, 0.3312, 0.4994], ["W", "2a", 0, 0.8295, 0.4911], ["N", "2a", 0, 0.1361, 0.5978], ["N", "2a", 0, 0.8271, 0.1378], ["N", "4b", 0.2308, 0.6772, 0.5986]], "relaxed_in": "r²SCAN", "starting_structure": "a calculated one from the Open Quantum Materials Database"}, "ground_state": {"method": "r²SCAN", "program": "our DFT code", "energy_above_hull_meV_per_atom": 0, "magnetic_order": "none"}, "notes_on_the_results": {"notes": ["Charges from +1 to −3 were calculated, in a supercell of 64 atoms whose images lie 10.3 Å apart. There, at one mean-value k-point, away from Γ, VASP relaxed 21 defect structures with PBEsol, and then, with r²SCAN, the best at each charge that the defect held. A relaxation stops, often at its first step in the second functional, once it is predicted to gain under 4 meV more in the first or 8 meV in the second, and that gain is counted. One that runs out of steps may have up to 50 meV left. The size correction (after Kumagai and Oba) uses a static permittivity of 8.0 to 9.9 by axis. Of two sites it is on the one that is lowest at a charge of +1, by 0.21 eV in PBEsol. Its other charges were started only there, and on another site its levels may differ.", "VASP then ran HSE06 on four of the defect's structures and on the perfect cell, with the atoms held. Those are the states that were stable in r²SCAN or might become so, and the hybrid hasn't tested any other charge. The valence-band top is the perfect cell's highest level, moved by r²SCAN's step from its k-point to the true top, and the gap of 4.8 eV is HSE06's by our DFT code. These values leave out spin–orbit coupling, which narrows the ground state's gap by 0.06 eV.", "As the Fermi level rises through the gap, the defect's charge goes from +1 to 0, then −1. (+1/0) lies 3.74 eV above the valence-band top and 1.08 eV below the conduction-band bottom. (0/−1) lies 4.27 eV above the valence-band top and 0.56 eV below the conduction-band bottom.", "Counting from the valence-band top, the study from r²SCAN's energies, in the same gap, has (+1/0) at 3.75 eV; (0/−1) at 4.27 eV.", "At a charge of +1, it has 4 N at 2.34 to 2.39 Å, where Mg had 4 N at 2.08 to 2.11 Å. At a charge of 0, with one unpaired electron and 70% of the atoms' spin on one W and one Pr, it has 5 N at 2.37 to 2.78 Å, where Mg had 4 N at 2.08 to 2.11 Å. At a charge of −1, it has 5 N at 2.40 to 2.71 Å, where Mg had 4 N at 2.08 to 2.11 Å, and lies 0.3 Å off the site.", "HSE06 often makes so wide a gap too narrow, by a few tenths of an eV or, in the widest, by over 2 eV, so levels may lie further from one edge or both than is given, and one just inside the true gap may be missed."]}, "run_times": {"this_property": ["Our DFT code, r²SCAN single point (16 atoms, 48 k-points): 9 s on 4 vCPUs (Intel Xeon 6975P-C).", "Our DFT code, HSE06 single point with band energies (16 atoms, 36 k-points, bands at 8 k-points): 68 s on 16 vCPUs (AMD EPYC).", "Our DFT code, r²SCAN single point with band energies (16 atoms, 108 k-points, bands at 4 k-points): 16 s on 4 vCPUs (Intel Xeon 6975P-C).", "Our DFT code, r²SCAN DFPT Γ-point phonons, permittivity and Born charges with their ground state (16 atoms, 48 k-points, further k-points of its own for the field's response): 95 s on 4 vCPUs (Intel Xeon Platinum 8488C).", "pydefect, finite-size charge corrections, 25 runs: 2 to 4 s each on 4 vCPUs, summing to 65 s.", "Its runs, timed or not, include those on the perfect crystal, and the semilocal search for the defect's structures."]}}